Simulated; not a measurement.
{"formula": "SrAg3F6", "space_group": "Cmmm", "property": "magnetic ground state among collinear orders", "method": {"name": "r²SCAN", "program": "dft", "known_error": "On insulators without a U in our tests, it told rightly whether a magnet has a net moment or is an antiferromagnet in 124 of 135, missed measured ordered moments by 0.4 μB on average, and gave an order to 9 of 22 that really have none. Its competing phases and elements may have used any of our builds. Put on one zero, their energies agreed within 0.13 meV per atom in nine of ten, but about one magnetic run in fifty ended in another state."}, "notes": ["The moments are spins alone, and a site's is that within a sphere whose radius is about 0.4 of its atom's shortest bond.", "A label such as Ag1 counts that element's sites, in the structure's order."], "caution": "Some of these results are doubtful; see the notes after them.", "structure": {"cell": {"a": 7.473, "b": 11.511, "c": 3.917}, "sites": [["Ag", "2a", 0, 0, 0], ["Ag", "4f", 0.25, 0.25, 0.5], ["Sr", "2b", 0.5, 0, 0], ["F", "4j", 0, 0.3724, 0.5], ["F", "8p", 0.2093, 0.1212, 0]], "relaxed_in": "r²SCAN", "starting_structure": "a calculated one from the Alexandria database"}, "values": {"magnetic_order": "antiferromagnetic", "kind_of_order_is_decided_in_this_method": true, "net_moment_μB_per_formula_unit": 0.0, "site_moments_μB": {"Ag1": [0.46, -0.46], "F2": [0.1, -0.1]}, "list_of_orders": [{"order": "the ground state's order (spins opposed in all of the Ag1–Ag1 pairs at 3.92 Å and none at 6.86 Å)", "energy_meV_per_magnetic_atom": -1.5}, {"order": "spins opposed in none of the Ag1–Ag1 pairs at 3.92 Å and half at 6.86 Å", "energy_meV_per_magnetic_atom": -0.1}, {"order": "spins opposed in all of the Ag1–Ag1 pairs at 3.92 Å and half at 6.86 Å", "energy_meV_per_magnetic_atom": -0.1}, {"order": "parallel spins", "energy_meV_per_magnetic_atom": 0}]}, "ground_state": {"method": "r²SCAN", "program": "dft", "energy_above_hull_meV_per_atom": 57}, "notes_on_the_results": {"notes": ["By their coarse meshes of k-points, the list's energies can be several meV off.", "In a separate calculation of its elastic constants at 0 K, a strain lowered the structure's energy, so it came out mechanically unstable. These values are for it undistorted.", "Spins are opposed in all of the Ag1–Ag1 pairs at 3.92 Å. The spins form alternating (001) layers, 3.9 Å apart.", "This is the lowest state found from seven collinear starts. The list's distances and energies, per magnetic atom, are from rougher runs with fewer k-points, on the structure relaxed from parallel spins. With the full k-points, and relaxed only where that promised a gain, this state lies 1.4 meV per magnetic atom below parallel spins. Relaxing this order promised next to no gain, so its structure is the one to which the parallel start relaxed. The list leaves out further states, from +0.7 up. The atoms that count as magnetic here are 1/3 of the Ag.", "Without a U, the gap in r²SCAN of a compound with moments on an open d shell can be several times too narrow."]}}